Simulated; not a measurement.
{"material": "amorphous Al₆₂Y₂₅Sr₁₃ oxide", "nominal_atomic_percent": {"Al": 25.46, "O": 58.93, "Sr": 5.34, "Y": 10.27}, "how_its_cells_were_made": "The learned potential PET-MAD-S 1.6 cooled 6 melts of about 101 atoms (starting temperature 3500 to 4100 K) at 77 to 90 K/ps, with its pressure corrected to DFT's, to 45% of their starting temperature, and then to 300 K in a few ps. VASP, in r²SCAN+rVV10 without spin, then relaxed each glass's atoms and volume at 0 K. Springs kept the hot anions from pairing. So fast a quench leaves more disorder than a real glass has, and the composition may really crystallise or unmix.", "cell": "Number 2 of 6. One cell's values scatter about the glass's.", "atoms_in_the_cell": {"Al": 25, "O": 59, "Sr": 5, "Y": 11}, "structure": {"method": "A learned potential's quench, last relaxed in r²SCAN+rVV10 by our DFT code.", "cubic_cell_side_angstrom": 10.947, "positions_angstrom": {"Al": [[0.92, 10.39, 5.61], [9.45, 1.25, 6.52], [4.3, 0.15, 2.23], [3.84, 10.79, 4.99], [8.81, 6.72, 6.69], [9.1, 10.56, 3.85], [0.47, 0.12, 8.64], [4.55, 5.97, 4.83], [5.32, 2.78, 6.76], [3.02, 8.22, 6.96], [4.94, 10.0, 7.79], [0.58, 7.02, 0.77], [6.78, 1.3, 0.72], [10.21, 4.33, 5.7], [6.35, 5.28, 7.65], [6.11, 5.74, 2.51], [4.7, 7.08, 9.55], [2.19, 1.53, 1.54], [1.86, 5.9, 9.25], [7.45, 5.09, 5.15], [6.86, 0.7, 6.35], [4.72, 1.39, 9.2], [0.59, 4.27, 0.55], [1.77, 2.74, 9.63], [10.63, 1.63, 1.97]], "O": [[8.08, 0.69, 10.65], [0.43, 1.72, 9.22], [6.49, 4.55, 3.72], [1.92, 2.87, 0.45], [3.72, 9.91, 3.41], [5.62, 2.05, 10.54], [1.75, 9.87, 8.72], [1.95, 6.82, 7.7], [5.33, 1.14, 7.51], [2.22, 0.55, 5.14], [3.9, 9.75, 6.41], [3.77, 1.78, 2.75], [6.19, 6.3, 9.07], [3.23, 5.16, 3.99], [10.8, 10.07, 4.22], [10.17, 10.04, 9.36], [8.19, 0.96, 7.72], [4.24, 2.91, 5.44], [7.99, 8.83, 10.71], [4.96, 5.18, 1.36], [5.77, 5.44, 5.99], [5.64, 3.78, 8.16], [5.57, 0.33, 4.9], [8.13, 9.22, 3.32], [3.57, 5.74, 9.67], [8.95, 7.93, 7.93], [10.23, 3.03, 0.97], [7.88, 6.91, 5.22], [10.23, 5.62, 0.94], [2.1, 8.17, 0.95], [3.68, 7.17, 5.72], [6.81, 2.51, 5.82], [9.89, 2.9, 6.64], [0.6, 0.32, 1.18], [4.2, 8.33, 8.38], [7.07, 2.54, 1.93], [10.86, 0.16, 6.89], [1.4, 8.78, 6.19], [8.45, 0.41, 5.28], [10.41, 6.15, 6.24], [6.58, 9.86, 7.12], [5.24, 6.96, 3.44], [9.26, 0.7, 2.48], [5.93, 0.07, 1.69], [4.65, 7.93, 0.13], [1.09, 2.13, 2.87], [7.65, 4.29, 10.65], [7.61, 6.32, 1.86], [8.03, 5.18, 7.12], [0.92, 4.26, 5.19], [3.09, 0.06, 0.97], [0.98, 4.37, 9.6], [4.78, 10.6, 9.44], [0.61, 7.05, 9.91], [1.33, 7.37, 3.41], [3.29, 2.32, 8.98], [10.54, 8.38, 1.45], [1.7, 5.56, 1.04], [9.02, 4.56, 4.39]], "Sr": [[9.01, 2.71, 9.3], [6.29, 8.74, 4.93], [6.49, 8.66, 1.51], [9.52, 7.17, 3.33], [8.54, 6.55, 10.26]], "Y": [[3.1, 9.44, 10.39], [5.45, 4.23, 10.42], [1.59, 6.36, 5.27], [8.49, 4.19, 1.76], [3.27, 6.53, 2.0], [2.39, 2.95, 4.41], [0.21, 8.24, 8.12], [5.86, 2.37, 3.79], [9.57, 10.16, 0.62], [1.39, 9.41, 2.6], [8.01, 9.95, 8.86]]}}, "density": {"method": "The volume that VASP's r²SCAN+rVV10 gave after the learned potential's quench.", "known_error": "It was 4% from the measured density (root mean square) in 45 oxide glasses and dense films.", "g_per_cm3": 3.84}, "thermal_conductivity": {"method": "Calculated by the harmonic theory of Allen and Feldman, in r²SCAN+rVV10 without spin, by our plane-wave PAW DFT code. That relaxed the cell's atoms again at its volume, to 0.003 eV/Å, and found its force constants by perturbation theory, at 500 eV and Γ. They were interpolated to 4×4×4 wavevectors, with the long-ranged forces of the Born charges. A mode's diffusivity sums its couplings to the others by the heat flux, and we gave that sum's delta function a Gaussian's standard deviation of 1.3 meV, which is four spacings of the lower half of the modes. The modes have Bose–Einstein statistics, and the structure is frozen at every temperature. Anharmonicity, the long free paths of sound waves, any electrons' heat and a film's interfaces are left out.", "known_error": "It usually reads low, and it failed its check on films. For about 55 bulk oxide glasses at room temperature, it gave a median 0.8 of the measured value, and 0.65 to 1.1 for eight in ten. About a quarter of those were measured as diffusivities, which we multiplied by our own heat capacities. For 19 oxide and nitride films the median was 0.8 too, but that range was 0.5 to 1.6, and it predicted the changes between one laboratory's films no better than assuming none. In–Zn and In–Ga–Zn oxides read 0.45 to 0.75, and no oxide of Hf or Zr could be checked. Other temperatures are nearly unchecked, and the cold values can be much lower still, as Si₃N₄'s was at 100 K.", "at_300_k_w_per_m_k": 0.903, "along_x_y_and_z_at_300_k_w_per_m_k": [0.929, 0.92, 0.861], "by_temperature_w_per_m_k": {"100 K": 0.434, "150 K": 0.614, "200 K": 0.744, "250 K": 0.836, "300 K": 0.903, "400 K": 0.989, "500 K": 1.04, "600 K": 1.07}}, "dielectric_response": {"method": "Perturbation theory in r²SCAN+rVV10 by our DFT code, on a shifted 2×2×2 mesh, with the ions' part from the harmonic modes at Γ. One soft mode can dominate that part in a cell.", "known_error": "These weren't themselves checked against measurements. In 356 oxide cells both constants were a median 2% above those of a method in VASP, whose static constant erred by about 25% against measured oxides. That one was 1.6 to 1.8 times too high for five of nine films with much La or Zr, and only 0.4 to 0.6 of the four highest measured constants, those of Nb₂O₅, SrTa₂O₆, LaLuO₃ and a bismuth borate.", "electronic_dielectric_constant": 3.06, "static_dielectric_constant": 11.4, "mean_born_charges_e": {"Al": 2.65, "O": -2.0, "Sr": 2.45, "Y": 3.57}}, "run_times": ["r²SCAN+rVV10 relaxation, perturbation theory with a field and Allen–Feldman sums in our DFT code (100 atoms): 548 s on 16 vCPUs (AMD EPYC)."]}